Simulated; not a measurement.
{"formula": "H2S", "space_group": "I4_1/acd", "property": "Bader charges", "method": {"name": "r²SCAN+rVV10, with Bader's analysis of the density", "program": "our DFT code", "known_error": "In our tests on over 100 crystals, our DFT code's and VASP's mean charges of an element differed by 0.01 e in the median, and by about 0.3 e at most, in perchlorates, where our DFT code's match a calculation with all the electrons."}, "notes": ["A Bader charge is not an oxidation state: in a salt it's usually smaller, and in an alloy it also counts how the atoms share the space.", "Our own script averages the atoms' charges, and gives any maximum of the density on a bond between two like atoms of a non-metal or metalloid to those atoms.", "The remaining notes are on the crystal's structure and ground state.", "In a crystal of molecules, the gap in r²SCAN+rVV10 was typically 35 to 45% narrower than by G₀W₀ in our tests."], "caution": "The crystal's structure or ground state is in some doubt; see the notes after the results.", "structure": {"origin_choice": 2, "cell": {"a": 8.049, "c": 11.613}, "sites": [["H", "32g", 0.0192, -0.0091, 0.3344], ["S", "16e", 0.4053, 0, 0.25]], "relaxed_in": "r²SCAN+rVV10", "starting_structure": "a calculated one from the Materials Project"}, "values": {"mean_charges_e": {"H": 0.01, "S": -0.01}, "mean_basin_volumes_Å3": {"H": 7.4, "S": 32.2}}, "ground_state": {"method": "r²SCAN+rVV10", "program": "our DFT code", "energy_above_hull_meV_per_atom": 41, "magnetic_order": "none"}, "notes_on_the_results": {"notes": ["The remaining notes are on the crystal's structure and ground state.", "The crystal's relaxation moved far from the starting structure.", "The crystal lies 41 meV per atom above another structure of this formula, one from the Materials Project in space group Pbcm."]}, "run_times": {"this_property": ["Our DFT code, r²SCAN+rVV10 single point with Bader charges (24 atoms, 5×5×5 k-mesh): 6 s on 16 vCPUs (AMD EPYC)."]}}